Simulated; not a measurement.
{"formula": "C36H42O2", "space_group": "P-1", "property": "refractive index and optical absorption", "method": {"name": "r²SCAN+rVV10 by independent particles, moved to HSE06's gap, without excitons, local fields, phonons or spin–orbit coupling", "program": "dft", "known_error": "In our tests on three crystals of molecules or rare-gas atoms the refractive index was 6 to 9% too high, partly because their relaxed cells are denser than the measured ones."}, "notes": ["Local fields, which are strong in a molecule or a molecular ion, would lower the index most along its bonds, and can halve the birefringence, though they hardly changed a carbonate's.", "The onsets rest on HSE06's gap, which is too narrow in such crystals, and leave out excitons, which lower a real edge and so take back much of that error, or reverse it. In our two tests, that gap lay 0.3 and 0.4 eV above the measured edge of absorption.", "Coordinates of k are in the reciprocal axes of the conventional cell.", "The remaining notes are on the crystal's structure and ground state.", "In a crystal of molecules, the gap in r²SCAN+rVV10 was typically 35 to 45% narrower than by G₀W₀ in our tests."], "caution": "Some of these results are doubtful; see the notes after them.", "values": {"refractive_index_at_long_wavelengths": 1.85, "electronic_permittivity": 3.43, "refractive_index_at_589_nm": 1.98, "refractive_index_at_589_nm_by_polarisation": {"at 19° from a": 1.6, "at 24° from c": 2.08, "at 18° from b": 2.2}, "birefringence_at_long_wavelengths": 0.397, "birefringence_at_589_nm": 0.594, "abbe_number": null, "onset_of_direct_absorption_at_1_per_μm_eV": 2.66, "onset_above_band_gap_eV": 0.04, "onset_of_direct_absorption_at_10_per_μm_eV": 2.67, "direct_absorption_at_589_nm_per_μm": 0, "efficiency_of_an_ideal_solar_cell_0.5_μm_thick_by_direct_absorption_percent": 5.9}, "structure": {"cell": {"a": 7.365, "b": 9.152, "c": 9.672, "alpha": 87.66, "beta": 76.86, "gamma": 88.59}, "sites": [["C", "2i", 0.0029, 0.3371, 0.1195], ["C", "2i", 0.0321, 0.1038, 0.2404], ["C", "2i", 0.0334, 0.4264, 0.9945], ["C", "2i", 0.0577, 0.8353, 0.6342], ["C", "2i", 0.0662, 0.1893, 0.1129], ["C", "2i", 0.0901, 0.6042, 0.7501], ["C", "2i", 0.1208, 0.688, 0.6246], ["C", "2i", 0.1245, 0.3732, 0.8657], ["C", "2i", 0.1599, 0.1384, 0.9783], ["C", "2i", 0.1891, 0.2274, 0.8572], ["C", "2i", 0.2189, 0.6239, 0.4858], ["C", "2i", 0.2234, 0.7235, 0.355], ["C", "2i", 0.3252, 0.6553, 0.2174], ["C", "2i", 0.3437, 0.7601, 0.0887], ["C", "2i", 0.3931, 0.1808, 0.4454], ["C", "2i", 0.4223, 0.2787, 0.3119], ["C", "2i", 0.4471, 0.6923, 0.9516], ["C", "2i", 0.4737, 0.7956, 0.8216], ["H", "2i", 0.0781, -0.0097, 0.2387], ["H", "2i", 0.0811, 0.9029, 0.5375], ["H", "2i", 0.0801, 0.7529, 0.3482], ["H", "2i", 0.1541, 0.52, 0.4734], ["H", "2i", 0.2099, 0.0261, 0.9711], ["H", "2i", 0.2045, 0.7968, 0.0781], ["H", "2i", 0.2618, 0.1859, 0.7559], ["H", "2i", 0.2532, 0.5566, 0.1999], ["H", "2i", 0.2921, 0.8261, 0.3655], ["H", "2i", 0.2868, 0.3187, 0.2961], ["H", "2i", 0.3167, 0.2395, 0.5374], ["H", "2i", 0.3125, 0.0847, 0.435], ["H", "2i", 0.3625, 0.5934, 0.4912], ["H", "2i", 0.3378, 0.8365, 0.8066], ["H", "2i", 0.3724, 0.5954, 0.9329], ["H", "2i", 0.4172, 0.8582, 0.1065], ["H", "2i", 0.416, 0.3481, 0.0358], ["H", "2i", 0.4647, 0.6183, 0.2274], ["H", "2i", 0.4485, 0.1083, 0.1614], ["H", "2i", 0.474, 0.858, 0.5335], ["H", "2i", 0.4991, 0.376, 0.326], ["O", "2i", 0.1542, 0.4605, 0.7433]], "relaxed_in": "r²SCAN+rVV10", "starting_structure": "a measured one from the Crystallography Open Database"}, "ground_state": {"method": "r²SCAN+rVV10", "program": "dft", "energy_above_hull_meV_per_atom": 99, "magnetic_order": "none"}, "notes_on_the_results": {"notes": ["Every transition is moved up by 0.59 eV, which makes the least direct gap 2.66 eV, as in HSE06. The band gap in HSE06 is 2.62 eV, and without phonons nothing is absorbed between the two.", "The transition across r²SCAN+rVV10's least direct gap, at the zone-boundary point k = (0.5, 0.5, 0), is weak: its Kane energy 2|p|²/m is 0.67 eV, as a mean over polarisations. The first transition at that point whose mean Kane energy is 1 eV or more lies 1.24 eV higher. But absorption is strong just above that gap, so the transition across the least direct gap doesn't describe the edge.", "Some polarisation reaches 1 per μm at 2.66 eV, but from 3.30 to 3.57 eV none does, and only at 5.25 eV do they all. The first polarisation lies at 16° from b and the last at 36° from a, 78° apart. In between, the strongest absorption falls back to 0.00 per μm, at 3.43 eV.", "Up to 10 eV, the mean ε₂, smoothed by 0.1 eV, has 8 peaks, of which the lowest in energy and the most prominent are 2.5 at 2.8 eV, 3.4 at 4.0 eV, 3.3 at 4.8 eV and 3.6 at 5.1 eV.", "The mean index rises by 0.2837 from 656 to 486 nm, for an Abbe number of 3.4, which doesn't count, since the crystal absorbs at or near those wavelengths.", "Sunlight (AM1.5G) offers 4.9 mA/cm² above the band gap of 2.62 eV, of which a film 500 nm thick on a mirror, with no reflection at its front, absorbs 2.8. With only the radiative loss of a perfect absorber with that gap, a film's efficiency would be 5.9%.", "A weaker band lies below the main absorption, and the onset at 1 per μm may be either's.", "The remaining notes are on the crystal's structure and ground state.", "Its volume ends 5% smaller than in the measured structure from which it began. The calculation leaves out thermal and zero-point expansion."]}, "run_times": {"this_property": ["HSE06 single point with band energies (80 atoms, 20 k-points, bands at 6 k-points): 57 s on 32 vCPUs (Intel Xeon).", "r²SCAN+rVV10 single point with independent-particle optics (80 atoms, 36 k-points, 269 bands, k·p interpolation between the k-points): 51 s on 16 vCPUs (AMD EPYC).", "r²SCAN+rVV10 single point with independent-particle optics (80 atoms, 36 k-points, 1 k-point for the optics, 99 empty bands): 39 s on 16 vCPUs (Intel Xeon).", "Together these used 54 vCPU-minutes."]}}